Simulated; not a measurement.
{"formula": "FeNi12Ga3", "space_group": "P4/mmm", "property": "relaxed structure and formation energy", "method": {"name": "r²SCAN", "program": "dft", "known_error": "On magnetic metals in our tests, it missed measured formation enthalpies by 0.08 eV per atom and volumes by 2% on average. Its competing phases and elements may have used any of our builds. Put on one zero, their energies agreed within 0.13 meV per atom in nine of ten, but about one magnetic run in fifty ended in another state."}, "notes": ["A learned potential took the relaxation's first steps, and DFT finished it. No distortion of lower symmetry was looked for, except any that an order of spins or orbitals brings, so the crystal may be unstable against one.", "The hull is built from a list of measured and predicted phases of these elements, in the same method. Most of those were relaxed by a learned potential and then loosely by DFT, which in a few left the potential's cell as it was.", "In our tests the cohesive energies of 22 transition metals missed by 0.4 eV per atom on average, and a compound carries its elements' errors in proportion.", "The states at the Fermi level are averaged over about 0.1 eV.", "A label such as Ni1 counts that element's sites, in the structure's order.", "The formation energy is relative to ferromagnetic bcc Fe, ferromagnetic fcc Ni and α-Ga.", "Our list of phases has no other structure of this formula, so none was compared.", "r²SCAN puts the magnetic metals Cr, Fe and Co too low in energy beside many of their compounds, so one that has been made can seem unstable, most of all where that element is among its competing phases. In our tests, the formation energies of CoSb, Co₂P, Zr₂Co, HfCo₂, FeGe, FeSi and Cr₃Si lay about 0.1 to 0.2 eV per atom above measured ones, but those of Pt's alloys with Cr or Fe (CrPt₃, FePt, FePt₃ and Fe₃Pt) lay about as far below.", "r²SCAN can give a metal moments that are too large, or that the real one lacks, and can choose the wrong order."], "structure": {"cell": {"a": 3.536, "c": 14.112}, "sites": [["Fe", "1a", 0, 0, 0], ["Ni", "1c", 0.5, 0.5, 0], ["Ni", "1d", 0.5, 0.5, 0.5], ["Ni", "2h", 0.5, 0.5, 0.249], ["Ni", "4i", 0, 0.5, 0.1223], ["Ni", "4i", 0, 0.5, 0.3743], ["Ga", "1b", 0, 0, 0.5], ["Ga", "2g", 0, 0, 0.2495]], "relaxed_in": "r²SCAN", "before_relaxation": {"source": "a calculated one from the Alexandria database", "space_group": "P4/mmm", "cell": {"a": 3.574, "c": 14.262}, "sites": [["Fe", "1a", 0, 0, 0], ["Ni", "1c", 0.5, 0.5, 0], ["Ni", "1d", 0.5, 0.5, 0.5], ["Ni", "2h", 0.5, 0.5, 0.2482], ["Ni", "4i", 0, 0.5, 0.1214], ["Ni", "4i", 0, 0.5, 0.3741], ["Ga", "1b", 0, 0, 0.5], ["Ga", "2g", 0, 0, 0.2492]]}}, "values": {"formation_energy_eV_per_atom": -0.243, "energy_above_hull_meV_per_atom": 0, "cohesive_energy_eV_per_atom": 4.56, "band_gap_eV": 0.0, "states_at_fermi_level_per_eV_per_atom": 0.49, "unenhanced_sommerfeld_coefficient_mJ_per_K2_per_mol_of_atoms": 1.15, "density_g_per_cm3": 9.13, "volume_Å3_per_atom": 11.02, "magnetic_order": "ferromagnetic", "kind_of_order_is_decided_in_this_method": true, "net_moment_μB_per_formula_unit": 8.23, "dimensions_of_bonding": 3, "is_polar": false, "nearest_neighbours_Å": {"Fe–Ni": 2.47, "Ni–Ni": 2.47, "Ni–Ga": 2.5}, "neighbours": {"Fe": "12 Ni (8 at 2.47 and 4 at 2.50 Å) [cuboctahedron]", "Ni1": "8 Ni at 2.47 Å and 4 Fe at 2.50 Å [cuboctahedron]", "Ni2, Ni3 and Ni5": "4 Ga at 2.50 Å and 8 Ni at 2.50 to 2.51 Å [cuboctahedron]", "Ni4": "2 Fe at 2.47 Å, 8 Ni (2 at 2.47, 4 at 2.50 and 2 at 2.51 Å) and 2 Ga at 2.52 Å [cuboctahedron]", "Ga1 and Ga2": "12 Ni at 2.50 to 2.52 Å [cuboctahedron]"}, "shortest_distances_of_other_pairs_Å": {"Fe–Ga": 3.52, "Fe–Fe": 3.54, "Ga–Ga": 3.54}, "lowest_mixture_of_other_formulas": [{"formula": "FeNi9Ga2", "space_group": "P4/mmm", "share_of_atoms": 0.75, "formation_energy_eV_per_atom": -0.231, "structure_is_from": "the Materials Project"}, {"formula": "Ni3Ga", "space_group": "Pm-3m", "share_of_atoms": 0.25, "formation_energy_eV_per_atom": -0.278, "structure_is_from": "the Materials Project"}], "energy_above_that_mixture_meV_per_atom": 0}, "notes_on_the_results": {"notes": ["The relaxed crystal is itself among the listed phases, one from Alexandria."]}, "run_times": {"relaxation_and_ground_state": ["The learned potential PET-OMat, first guess at the structure, which DFT may not use (16 atoms): 6 s on 4 vCPUs (AMD EPYC).", "r²SCAN single point, 6 runs (16 atoms): from 11 s (196 k-points, light settings) to 51 s (196 k-points, spin-polarised, light settings) on 4 vCPUs (AMD EPYC), summing to 2.5 min.", "r²SCAN single point, 10 runs (spin-polarised): from 11 s (16 atoms, 392 k-points, light settings) to 2.2 min (64 atoms, 64 k-points, light settings) on 16 vCPUs (AMD EPYC), summing to 8.3 min.", "r²SCAN relaxation, 2 runs (spin-polarised): 26 s (16 atoms, 256 k-points, 5 steps) and 47 s (32 atoms, 128 k-points, 4 steps) on 16 vCPUs (AMD EPYC).", "r²SCAN single point with band energies (16 atoms, 1,176 k-points, bands at 141 k-points, spin-polarised): 51 s on 16 vCPUs (AMD EPYC).", "Together these used 2.9 vCPU-hours."]}}